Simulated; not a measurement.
{"formula": "Cu2TiSe3", "space_group": "C2/m", "property": "point defect", "of": {"defect": "Cu vacancy", "site": ["Cu", "4i", 0.2898, 0, 0.5626]}, "method": {"name": "r²SCAN supercell at one k-point, searched from several starting structures in PBEsol, corrected for its size, and set against HSE06's band edges", "program": "VASP 6.6.1, with our DFT code for the band edges and the permittivity, and pydefect 0.10.1 for the correction"}, "notes": ["Charges from +1 to −1 were calculated, in a supercell of 48 atoms whose images lie 10.1 Å apart. There, at one mean-value k-point, away from Γ, VASP relaxed eight defect structures with PBEsol, and then, with r²SCAN, the best at each charge that the defect held. A relaxation stops, often at its first step in the second functional, once it is predicted to gain under 4 meV more in the first or 8 meV in the second, and that gain is counted. One that runs out of steps may have up to 50 meV left. The size correction (after Kumagai and Oba) uses a static permittivity of 12 to 31 by axis, from our DFT code's perturbation theory with r²SCAN. That functional gives this crystal a direct gap of only 0.47 eV, so the permittivity is a rough one, from a coarse k-mesh that avoids the points of high symmetry. Of two sites it is on the one that is lowest at a charge of −1, by 0.57 eV in PBEsol. Its other charges were started only there, and on another site its levels may differ.", "The remaining notes are on the crystal's structure and ground state.", "r²SCAN puts Cu's and Ag's filled d levels too high, so such a compound's gap is typically 0.6 to 1.1 eV too narrow, and can close."], "structure": {"cell": {"a": 18.724, "b": 3.758, "c": 6.691, "beta": 95.09}, "sites": [["Cu", "4i", 0.0418, 0, 0.1635], ["Cu", "4i", 0.2898, 0, 0.5626], ["Ti", "4i", 0.3532, 0, 0.9427], ["Se", "4i", 0.0901, 0, 0.8431], ["Se", "4i", 0.2448, 0, 0.2107], ["Se", "4i", 0.4172, 0, 0.6409]], "relaxed_in": "r²SCAN", "starting_structure": "a calculated one, made by putting other elements into a structure from the Materials Project or the Crystallography Open Database and relaxing it with the learned potential PET-OMat"}, "values": {"host_band_gap_eV": 0.84, "stable_charges": [0, -1], "transition_levels": [{"charges": "0/-1", "above_valence_band_eV": 0.03, "below_conduction_band_eV": 0.81, "kind": "shallow acceptor"}], "formation_energy_with_fermi_level_at_valence_band_top_eV": {"0": 0.39, "-1": 0.41}, "formation_energy_with_fermi_level_in_mid_gap_eV": -0.01, "growth_for_these_energies": {"favours_the_defect": "most", "chemical_potentials_from_elements_at_0_K_eV": {"Cu": -0.14}, "in_equilibrium_with": ["solid TiSe₂ from the Materials Project", "solid Cu₃TiSe₄ from OQMD"]}, "opposite_growth": {"chemical_potentials_from_elements_at_0_K_eV": {"Cu": 0.0}, "in_equilibrium_with": ["elemental Cu"], "adds_to_formation_energy_eV": 0.14}}, "ground_state": {"method": "r²SCAN", "program": "our DFT code", "energy_above_hull_meV_per_atom": 0, "magnetic_order": "none"}, "notes_on_the_results": {"notes": ["Aligned by the mean electrostatic potential, HSE06's valence-band top lies 0.35 eV below r²SCAN's, and its conduction-band bottom 0.16 eV above r²SCAN's, whose gap is 0.33 eV with the supercell's settings. Unless it is said below, a deep level stays put while those edges move, so its depth changes by that edge's shift.", "The level (0/−1) is shallow: no deeper state of its hole was found by a search that began in PBEsol, and a hydrogen-like model with a calculated band mass of 0.59 free-electron masses binds it by roughly 0.026 eV.", "At a charge of −1, its 4 nearest Se (at first 2.40 to 2.53 Å away) move about 0.05 Å inwards, its 2 nearest Cu (at first 2.50 Å away) move about 0.1 Å inwards, and its nearest Ti (at first 2.71 Å away) moves about 0.1 Å inwards.", "With the Fermi level less than 0.43 eV below the conduction-band bottom its energy is below zero, so it would form until it had pushed the Fermi level back."], "on_the_method": {"known_error": "This sort of defect wasn't checked systematically, but donors' levels deeper than 0.1 eV were 0.4 eV from measured ones on average, and anion vacancies' 0.6 eV; formation energies were 0.5 eV off for Schottky and Frenkel pairs, nearly all in halides, and a like calculation of neutral oxygen vacancies was 0.8 eV off."}}, "run_times": {"this_property": ["Our DFT code, r²SCAN single point (12 atoms, 36 k-points): 9 s on 4 vCPUs (Intel Xeon).", "Our DFT code, HSE06 single point with band energies (12 atoms, 80 k-points, bands at 4 k-points): 4.3 min on 16 vCPUs (AMD EPYC).", "Our DFT code, HSE06 single point (12 atoms, 80 k-points): 3.1 min on 16 vCPUs (AMD EPYC).", "Our DFT code, r²SCAN single point with band energies (12 atoms, 135 k-points, bands at 4 k-points): 23 s on 4 vCPUs (Intel Xeon).", "Our DFT code, r²SCAN DFPT permittivity and Born charges with their ground state (12 atoms, 36 k-points): 3.6 min on 16 vCPUs (AMD EPYC).", "Our DFT code, r²SCAN DFPT Γ-point phonons with their ground state (12 atoms, 36 k-points): 16 min on 16 vCPUs (AMD EPYC).", "pydefect, finite-size charge corrections, 7 runs: 3 s each on 4 vCPUs (AMD EPYC), summing to 21 s.", "Its runs, timed or not, include those on the perfect crystal, and any on an element, but not those behind its hull of competing phases."]}}